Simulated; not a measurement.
{"subject": "A step of wet etching: the Si–N bond of SiF₃–N(SiH₃)₂, attacked in water by HF₂⁻, with 6 further water molecules", "context": "The cluster is a free molecule that stands for one site of silicon nitride, with no lattice to hold it. The etchant is met in buffered and dilute HF. Clusters and etchants are crossed systematically, so this needn't be a workable etch, and one step's rate isn't a film's etch rate.", "cluster_smiles": "F[Si:1](F)(F)[N:2]([SiH3])[SiH3]", "etchant_smiles": "[F-:3].F", "numbered_atoms": "1 is the centre, 2 leaves it, and 3 or an atom like it attacks. Protons on N, O, S and halogens are free to move, so the names are of the starting forms.", "total_charge": -1, "method": {"search": "A learned potential (OrbMol-v2), with a correction for the solvent that we fitted to DFT, searched at random for the complexes, intermediates and saddles, with protons passing directly or by way of the other molecules. It kept only paths on which the named etchant breaks the named bond, though a water may bind the centre too, and which leave the cluster's other bonds whole. So an attack by another of the molecules, on another bond or on a capping group may be faster. Most of that search ran on a quicker network that we taught to copy the potential, which then refined the lowest. All structures are closed shells, so no path by way of radicals, or of the solid's own electrons and holes, was searched.", "structures_and_vibrations": "B3LYP-D4 in PySCF, in a C-PCM continuum of water with SMD's radii (but at least 2 Å for metals), then converged the lowest candidates, followed each saddle downhill to both its ends by relaxations in short steps, and gave the vibrations, by differences of its forces. Its basis is def2-SVP on H to F, and def2-TZVP on heavier atoms without the main groups' f functions, with diffuse functions on N, chalcogens and halogens. Every structure, vibration and energy here is from DFT or beyond. ", "energies": "Final energies are single points by PySCF, in the def2-TZVPD basis with density fitting, in SMD's continuum of water at 25 °C, with SMD18's radii for Br and I and at least 2 Å for each metal. Elements past Kr have def2's scalar-relativistic core potentials, and there is no other relativity, no spin–orbit coupling and no counterpoise correction. The second continuum is C-PCM, with 1.2 times the van der Waals radii (1.32 Å for H, and at least 2.4 Å for metals) and no surface tensions. The values in a vacuum are on the same structures. There most ions with two or more negative charges don't bind their last electrons, which only the basis holds in. CCSD(T) is a composite estimate of its basis limit in a vacuum, with ωB97M-V's solvation energy added: Hartree–Fock in quadruple zeta, MP2's correlation extrapolated from triple and quadruple zeta (both by PySCF), and Psi4's DLPNO-CCSD(T) less its local MP2 in triple zeta, with its normal cut-offs, but for a tight one on pairs and looser ones on triples. The bases are jun-cc-pV(n+d)Z for H, B to F and Al to Cl, cc-pwCVnZ for the d block, and aug-cc-pwCVnZ less its highest diffuse shell for the heavier p block, with core potentials from Cu on. The d block's outer cores and the heavier p block's d shells are correlated, and other cores are frozen. On 14 small reactions of ours, the local approximation was 0.014 eV (0.6% of their mean size) from canonical CCSD(T) on average, and at most 0.04 eV (3%), and bound every complex a little too weakly.", "charges_and_bond_orders": "Charges, Wiberg's bond orders (both in intrinsic atomic orbitals) and frontier levels are ωB97M-V's in SMD. Atoms are numbered by their lines in that point's own structure, and angles are in degrees.", "free_energies": "A free energy adds to each method's energy the zero-point and thermal terms of a rigid rotor and harmonic oscillator, with Grimme's free-rotor entropy for soft modes, at 1 mol/L. Each state is the lowest arrangement that was found for it, with no symmetry number or entropy of conformers, so values are for one bond. Changes of conformer and of hydrogen bonds, the moves of protons away from an intermediate's centre or within the reactants' and products' complexes, and a metal's uptake of water are all taken to be fast.", "barriers_and_rates": "The barrier is the largest rise in free energy along the path, from the separate reactants, their complex, or any intermediate that is reached before that rise's top. B3LYP-D4, with estimated thermal terms, judges which minima off the path are so reached. But where such a minimum seemed deep enough to raise the barrier, and its way in lay within about 30 kJ/mol of that top, ωB97M-V at 25 °C settles it for all methods. Every method's barrier is along the path that is lowest by ωB97M-V, which needn't be its own lowest. Rates are Eyring's, with no tunnelling or recrossing. The continuum is that of pure water at 25 °C at every temperature, which is a rough stand-in for a hot or concentrated bath, and its own entropy is counted in the energy. Bringing molecules together costs a gas's entropy here, so a barrier from the separate reactants probably grows too fast with temperature, by roughly 15 kJ/mol in 100 K, and these rates give no reliable activation energy."}, "known_errors": "These calculations missed their check against measurements, in every method. On 31 measured rates of molecules in water, ωB97M-V's barriers are 13 kJ/mol (17%) off on average, which is over a hundredfold in rate. It orders 49 of 53 clearly different pairs of molecules' rates rightly, but its differences are about as far off as the measured ones are large. Against 19 etch rates of Si, Ge and their compounds, each taken as one site's barrier, it's 27 kJ/mol (30%) off, and orders only 16 of 21 clear pairs rightly, so it doesn't predict selectivities. Its 22 activation energies are 30 kJ/mol (51%) too low on average. No molecule tested an oxidation, fluoride's attack on Si, or any bond of Si or Ge but Si–O, and nothing tested HfO₂, ZrO₂, a low-k film or any III–V compound but AlN. For Si–N bonds, ωB97M-V's barriers are 38 kJ/mol (40%) too low on average against six etch rates of silicon nitride, and they wrongly make it faster than silica in dilute HF. In our own tests, three new searches in place of the one, with an earlier and less thorough way of following them up, moved 102 barriers by 4 kJ/mol (6%) on average, 13 of them by over 10, and by at most 26. Converging and vibrating the structures again in a triple-zeta basis on every atom moved 21 smaller cases' barriers by 1.2 kJ/mol (1.4%) on average, and by at most 4. The forces leave out the grid's response. Adding it, on a finer grid, moved 34 structures' free energies by 0.3 kJ/mol on average (0.4% of a typical barrier), and by at most 3.", "separate_reactants": {"about": "The zero of every level is the cluster alone at 1 mol/L, and the etchant together with its waters at 1 mol/L, each in the continuum.", "cluster": {"centre": "Si2", "centre's_charge": 2.08, "centre's_neighbours": [{"atoms": "Si2–N5", "group": "N(Si)(Si), which leaves", "length_ang": 1.675, "bond_order": 0.83, "charge": -1.36, "hydrogen_bonds_accepted": 0}, {"atoms": "Si2–F1", "group": "F", "length_ang": 1.591, "bond_order": 0.66, "charge": -0.56, "hydrogen_bonds_accepted": 0, "angle_from_the_leaving_atom": 114}, {"atoms": "Si2–F3", "group": "F", "length_ang": 1.592, "bond_order": 0.65, "charge": -0.56, "hydrogen_bonds_accepted": 0, "angle_from_the_leaving_atom": 110}, {"atoms": "Si2–F4", "group": "F", "length_ang": 1.592, "bond_order": 0.66, "charge": -0.56, "hydrogen_bonds_accepted": 0, "angle_from_the_leaving_atom": 114}], "highest_filled_eV": -10.519, "lowest_empty_eV": 0.73}, "etchant_with_its_waters": {"molecules": "HF₂⁻ + 6 H₂O", "highest_filled_eV": -11.17}}, "mechanism": "associative: the centre takes a new group, and the bond breaks afterwards", "lowest_path_found": [{"point": "the reactants' complex", "molecules": "Si₃H₆NF₃ + HF₂⁻ + 6 H₂O", "free_energy_at_25_C_kJ_per_mol": {"ωB97M-V": 29.8, "PBE0-D3(BJ)": 35.6, "r²SCAN-D4": 30.6, "LC-ωPBE-D3(BJ)": 32.9, "ωB97M-V in C-PCM": 37.3}, "energy_without_thermal_terms_by_ωB97M-V_kJ_per_mol": -20.2, "centre": "Si2", "centre's_charge": 2.04, "centre's_neighbours": [{"atoms": "Si2–N5", "group": "N(Si)(Si), which leaves", "length_ang": 1.68, "bond_order": 0.83, "charge": -1.35, "hydrogen_bonds_accepted": 0}, {"atoms": "Si2–F1", "group": "F", "length_ang": 1.604, "bond_order": 0.63, "charge": -0.57, "hydrogen_bonds_accepted": 0, "angle_from_the_leaving_atom": 109}, {"atoms": "Si2–F3", "group": "F", "length_ang": 1.587, "bond_order": 0.66, "charge": -0.56, "hydrogen_bonds_accepted": 0, "angle_from_the_leaving_atom": 115}, {"atoms": "Si2–F4", "group": "F", "length_ang": 1.592, "bond_order": 0.65, "charge": -0.56, "hydrogen_bonds_accepted": 0, "angle_from_the_leaving_atom": 116}]}, {"point": "held point 1", "what": "No lower saddle was found for this part, in which Si2–F9 forms. In its place this is the structure relaxed with Si2–F9 held apart, from which DFT falls to the bonded side when it's let go.", "force_left_on_that_bond_eV_per_ang": 0.1, "free_energy_at_25_C_kJ_per_mol": {"ωB97M-V": 38.2, "PBE0-D3(BJ)": 40.5, "r²SCAN-D4": 39.2, "LC-ωPBE-D3(BJ)": 39.0, "ωB97M-V in C-PCM": 39.1}, "energy_without_thermal_terms_by_ωB97M-V_kJ_per_mol": -13.3, "centre": "Si2", "centre's_charge": 2.05, "centre's_neighbours": [{"atoms": "Si2–N5", "group": "N(Si)(Si), which leaves", "length_ang": 1.675, "bond_order": 0.84, "charge": -1.35, "hydrogen_bonds_accepted": 0}, {"atoms": "Si2–F1", "group": "F", "length_ang": 1.589, "bond_order": 0.66, "charge": -0.56, "hydrogen_bonds_accepted": 0, "angle_from_the_leaving_atom": 114}, {"atoms": "Si2–F3", "group": "F", "length_ang": 1.597, "bond_order": 0.65, "charge": -0.57, "hydrogen_bonds_accepted": 0, "angle_from_the_leaving_atom": 111}, {"atoms": "Si2–F4", "group": "F", "length_ang": 1.593, "bond_order": 0.65, "charge": -0.56, "hydrogen_bonds_accepted": 0, "angle_from_the_leaving_atom": 116}, {"atoms": "Si2–F9", "group": "F", "length_ang": 3.277, "bond_order": 0, "charge": -0.62, "hydrogen_bonds_accepted": 2, "angle_from_the_leaving_atom": 79}]}, {"point": "intermediate 1", "what": "an adduct", "molecules": "Si₃H₆NF₄⁻ + HF + 6 H₂O", "free_energy_at_25_C_kJ_per_mol": {"ωB97M-V": -23.0, "PBE0-D3(BJ)": -20.5, "r²SCAN-D4": -23.7, "LC-ωPBE-D3(BJ)": -23.9, "ωB97M-V in C-PCM": -19.5}, "energy_without_thermal_terms_by_ωB97M-V_kJ_per_mol": -80.7, "centre": "Si2", "centre's_charge": 1.99, "centre's_neighbours": [{"atoms": "Si2–N5", "group": "N(Si)(Si), which leaves", "length_ang": 1.731, "bond_order": 0.74, "charge": -1.34, "hydrogen_bonds_accepted": 0}, {"atoms": "Si2–F1", "group": "F", "length_ang": 1.635, "bond_order": 0.6, "charge": -0.6, "hydrogen_bonds_accepted": 0, "angle_from_the_leaving_atom": 123}, {"atoms": "Si2–F3", "group": "F", "length_ang": 1.696, "bond_order": 0.51, "charge": -0.62, "hydrogen_bonds_accepted": 0, "angle_from_the_leaving_atom": 93}, {"atoms": "Si2–F4", "group": "F", "length_ang": 1.718, "bond_order": 0.48, "charge": -0.6, "hydrogen_bonds_accepted": 1, "angle_from_the_leaving_atom": 92}, {"atoms": "Si2–F8", "group": "F", "length_ang": 1.657, "bond_order": 0.56, "charge": -0.57, "hydrogen_bonds_accepted": 2, "angle_from_the_leaving_atom": 122}]}, {"point": "saddle 1", "what": "Between the two ends of its descents, Si2–F8 forms and H22 moves from F8 to O13.", "unstable_mode_per_cm": "104i", "that_mode_mostly_changes": ["Si2–F8", "F8–H22", "O13–H22"], "free_energy_at_25_C_kJ_per_mol": {"ωB97M-V": 7.0, "PBE0-D3(BJ)": 18.4, "r²SCAN-D4": 4.5, "LC-ωPBE-D3(BJ)": 12.5, "ωB97M-V in C-PCM": 14.4}, "energy_without_thermal_terms_by_ωB97M-V_kJ_per_mol": -49.6, "centre": "Si2", "centre's_charge": 1.96, "centre's_neighbours": [{"atoms": "Si2–N5", "group": "N(Si)(Si), which leaves", "length_ang": 1.75, "bond_order": 0.68, "charge": -1.35, "hydrogen_bonds_accepted": 0}, {"atoms": "Si2–F1", "group": "F", "length_ang": 1.679, "bond_order": 0.54, "charge": -0.59, "hydrogen_bonds_accepted": 1, "angle_from_the_leaving_atom": 104}, {"atoms": "Si2–F3", "group": "F", "length_ang": 1.682, "bond_order": 0.54, "charge": -0.59, "hydrogen_bonds_accepted": 1, "angle_from_the_leaving_atom": 104}, {"atoms": "Si2–F4", "group": "F", "length_ang": 1.67, "bond_order": 0.54, "charge": -0.61, "hydrogen_bonds_accepted": 0, "angle_from_the_leaving_atom": 99}, {"atoms": "Si2–F8", "group": "F", "length_ang": 2.575, "bond_order": 0.12, "charge": -0.59, "hydrogen_bonds_accepted": 2, "angle_from_the_leaving_atom": 179}, {"atoms": "Si2–F9", "group": "F", "length_ang": 1.688, "bond_order": 0.52, "charge": -0.59, "hydrogen_bonds_accepted": 1, "angle_from_the_leaving_atom": 98}], "other_changing_bonds": [{"atoms": "F8–H22", "length_ang": 1.184, "bond_order": 0.37}, {"atoms": "O13–H22", "length_ang": 1.167, "bond_order": 0.46}]}, {"point": "intermediate 2", "what": "an adduct", "molecules": "Si₃H₆NF₅²⁻ + H₃O⁺ + 5 H₂O", "free_energy_at_25_C_kJ_per_mol": {"ωB97M-V": -27.0, "PBE0-D3(BJ)": -13.6, "r²SCAN-D4": -30.2, "LC-ωPBE-D3(BJ)": -21.7, "ωB97M-V in C-PCM": -13.7}, "energy_without_thermal_terms_by_ωB97M-V_kJ_per_mol": -99.5, "centre": "Si2", "centre's_charge": 1.94, "centre's_neighbours": [{"atoms": "Si2–N5", "group": "N(Si)(Si), which leaves", "length_ang": 1.829, "bond_order": 0.59, "charge": -1.33, "hydrogen_bonds_accepted": 0}, {"atoms": "Si2–F1", "group": "F", "length_ang": 1.704, "bond_order": 0.49, "charge": -0.63, "hydrogen_bonds_accepted": 0, "angle_from_the_leaving_atom": 92}, {"atoms": "Si2–F3", "group": "F", "length_ang": 1.698, "bond_order": 0.51, "charge": -0.65, "hydrogen_bonds_accepted": 0, "angle_from_the_leaving_atom": 95}, {"atoms": "Si2–F4", "group": "F", "length_ang": 1.737, "bond_order": 0.46, "charge": -0.6, "hydrogen_bonds_accepted": 1, "angle_from_the_leaving_atom": 91}, {"atoms": "Si2–F8", "group": "F", "length_ang": 1.744, "bond_order": 0.48, "charge": -0.61, "hydrogen_bonds_accepted": 1, "angle_from_the_leaving_atom": 177}, {"atoms": "Si2–F9", "group": "F", "length_ang": 1.76, "bond_order": 0.43, "charge": -0.59, "hydrogen_bonds_accepted": 2, "angle_from_the_leaving_atom": 91}]}, {"point": "saddle 2", "what": "Between the two ends of its descents, H24 moves from O13 to N5 and H25 moves from O11 to O13.", "unstable_mode_per_cm": "539i", "that_mode_mostly_changes": ["O11–H25", "O13–H25"], "free_energy_at_25_C_kJ_per_mol": {"ωB97M-V": -10.4, "PBE0-D3(BJ)": -2.0, "r²SCAN-D4": -14.9, "LC-ωPBE-D3(BJ)": -10.6, "ωB97M-V in C-PCM": 3.9}, "energy_without_thermal_terms_by_ωB97M-V_kJ_per_mol": -71.3, "centre": "Si2", "centre's_charge": 1.95, "centre's_neighbours": [{"atoms": "Si2–N5", "group": "N(Si)(Si), which leaves", "length_ang": 1.887, "bond_order": 0.53, "charge": -1.3, "hydrogen_bonds_accepted": 1}, {"atoms": "Si2–F1", "group": "F", "length_ang": 1.714, "bond_order": 0.48, "charge": -0.63, "hydrogen_bonds_accepted": 0, "angle_from_the_leaving_atom": 90}, {"atoms": "Si2–F3", "group": "F", "length_ang": 1.709, "bond_order": 0.52, "charge": -0.65, "hydrogen_bonds_accepted": 0, "angle_from_the_leaving_atom": 180}, {"atoms": "Si2–F4", "group": "F", "length_ang": 1.711, "bond_order": 0.49, "charge": -0.64, "hydrogen_bonds_accepted": 0, "angle_from_the_leaving_atom": 91}, {"atoms": "Si2–F8", "group": "F", "length_ang": 1.725, "bond_order": 0.47, "charge": -0.61, "hydrogen_bonds_accepted": 1, "angle_from_the_leaving_atom": 91}, {"atoms": "Si2–F9", "group": "F", "length_ang": 1.728, "bond_order": 0.47, "charge": -0.62, "hydrogen_bonds_accepted": 1, "angle_from_the_leaving_atom": 91}], "other_changing_bonds": [{"atoms": "N5–H24", "length_ang": 1.719, "bond_order": 0.15}, {"atoms": "O11–H25", "length_ang": 1.244, "bond_order": 0.39}, {"atoms": "O13–H24", "length_ang": 1.024, "bond_order": 0.68}, {"atoms": "O13–H25", "length_ang": 1.176, "bond_order": 0.45}]}, {"point": "intermediate 3", "what": "an adduct", "molecules": "Si₃H₇NF₅⁻ + 6 H₂O", "free_energy_at_25_C_kJ_per_mol": {"ωB97M-V": -68.0, "PBE0-D3(BJ)": -50.3, "r²SCAN-D4": -60.7, "LC-ωPBE-D3(BJ)": -62.6, "ωB97M-V in C-PCM": -63.3}, "energy_without_thermal_terms_by_ωB97M-V_kJ_per_mol": -136.3, "centre": "Si2", "centre's_charge": 1.97, "centre's_neighbours": [{"atoms": "Si2–N5", "group": "NH(Si)(Si), which leaves", "length_ang": 1.987, "bond_order": 0.42, "charge": -1.1, "hydrogen_bonds_accepted": 0}, {"atoms": "Si2–F1", "group": "F", "length_ang": 1.69, "bond_order": 0.51, "charge": -0.63, "hydrogen_bonds_accepted": 0, "angle_from_the_leaving_atom": 89}, {"atoms": "Si2–F3", "group": "F", "length_ang": 1.691, "bond_order": 0.51, "charge": -0.62, "hydrogen_bonds_accepted": 0, "angle_from_the_leaving_atom": 89}, {"atoms": "Si2–F4", "group": "F", "length_ang": 1.703, "bond_order": 0.49, "charge": -0.61, "hydrogen_bonds_accepted": 1, "angle_from_the_leaving_atom": 88}, {"atoms": "Si2–F8", "group": "F", "length_ang": 1.701, "bond_order": 0.49, "charge": -0.62, "hydrogen_bonds_accepted": 1, "angle_from_the_leaving_atom": 88}, {"atoms": "Si2–F9", "group": "F", "length_ang": 1.695, "bond_order": 0.52, "charge": -0.6, "hydrogen_bonds_accepted": 1, "angle_from_the_leaving_atom": 178}]}, {"point": "saddle 3", "what": "Between the two ends of its descents, Si2–N5 breaks.", "unstable_mode_per_cm": "54i", "that_mode_mostly_changes": ["Si2–N5"], "free_energy_at_25_C_kJ_per_mol": {"ωB97M-V": -46.0, "PBE0-D3(BJ)": -33.7, "r²SCAN-D4": -41.5, "LC-ωPBE-D3(BJ)": -37.6, "ωB97M-V in C-PCM": -44.6}, "energy_without_thermal_terms_by_ωB97M-V_kJ_per_mol": -101.1, "centre": "Si2", "centre's_charge": 2.08, "centre's_neighbours": [{"atoms": "Si2–N5", "group": "NH(Si)(Si), which leaves", "length_ang": 3.308, "bond_order": 0.03, "charge": -1.18, "hydrogen_bonds_accepted": 0}, {"atoms": "Si2–F1", "group": "F", "length_ang": 1.638, "bond_order": 0.59, "charge": -0.59, "hydrogen_bonds_accepted": 0, "angle_from_the_leaving_atom": 71}, {"atoms": "Si2–F3", "group": "F", "length_ang": 1.664, "bond_order": 0.56, "charge": -0.62, "hydrogen_bonds_accepted": 0, "angle_from_the_leaving_atom": 83}, {"atoms": "Si2–F4", "group": "F", "length_ang": 1.689, "bond_order": 0.52, "charge": -0.6, "hydrogen_bonds_accepted": 1, "angle_from_the_leaving_atom": 88}, {"atoms": "Si2–F8", "group": "F", "length_ang": 1.648, "bond_order": 0.57, "charge": -0.59, "hydrogen_bonds_accepted": 1, "angle_from_the_leaving_atom": 71}, {"atoms": "Si2–F9", "group": "F", "length_ang": 1.622, "bond_order": 0.6, "charge": -0.6, "hydrogen_bonds_accepted": 0, "angle_from_the_leaving_atom": 178}], "other_imaginary_modes_counted_as_real_per_cm": ["12i"]}, {"point": "the products' complex", "molecules": "SiH₂OF₅⁻ + Si₂H₇N + 5 H₂O", "free_energy_at_25_C_kJ_per_mol": {"ωB97M-V": -61.8, "PBE0-D3(BJ)": -44.4, "r²SCAN-D4": -55.4, "LC-ωPBE-D3(BJ)": -55.6, "ωB97M-V in C-PCM": -55.7}, "energy_without_thermal_terms_by_ωB97M-V_kJ_per_mol": -120.8, "centre": "Si2", "centre's_charge": 2.01, "centre's_neighbours": [{"atoms": "Si2–N5", "group": "NH(Si)(Si), which leaves", "length_ang": 4.904, "bond_order": 0, "charge": -1.19, "hydrogen_bonds_accepted": 0}, {"atoms": "Si2–F1", "group": "F", "length_ang": 1.693, "bond_order": 0.51, "charge": -0.66, "hydrogen_bonds_accepted": 0}, {"atoms": "Si2–F3", "group": "F", "length_ang": 1.694, "bond_order": 0.51, "charge": -0.66, "hydrogen_bonds_accepted": 0}, {"atoms": "Si2–F4", "group": "F", "length_ang": 1.683, "bond_order": 0.53, "charge": -0.64, "hydrogen_bonds_accepted": 0}, {"atoms": "Si2–F8", "group": "F", "length_ang": 1.697, "bond_order": 0.51, "charge": -0.63, "hydrogen_bonds_accepted": 0}, {"atoms": "Si2–F9", "group": "F", "length_ang": 1.696, "bond_order": 0.51, "charge": -0.65, "hydrogen_bonds_accepted": 0}, {"atoms": "Si2–O15", "group": "OH₂", "length_ang": 1.894, "bond_order": 0.39, "charge": -0.69, "hydrogen_bonds_accepted": 1}], "imaginary_modes_counted_as_real_per_cm": ["14i"]}], "barrier": {"at_25_C_kJ_per_mol": {"ωB97M-V": 38.2, "PBE0-D3(BJ)": 40.5, "r²SCAN-D4": 39.2, "LC-ωPBE-D3(BJ)": 39.0, "ωB97M-V in C-PCM": 39.1}, "range_over_the_methods_kJ_per_mol": 2.3, "that_range_as_percent_of_ωB97M-V's_barrier": 6, "by_ωB97M-V_it_runs": "from the separate reactants to held point 1", "its_parts_by_ωB97M-V_kJ_per_mol": {"energy_in_a_vacuum": -9.3, "the_continuum": -4.0, "zero_point_energy": -0.3, "thermal_enthalpy": 3.7, "minus_T_times_entropy": 48.1}, "the_same_rise_by_the_structures'_B3LYP-D4_kJ_per_mol": 33.0}, "rates": [{"celsius": 25, "barrier_by_ωB97M-V_kJ_per_mol": 38.2, "log10_of_the_rate_per_second_with_1_mol_per_L_of_etchant": {"ωB97M-V": 6.1, "PBE0-D3(BJ)": 5.7, "r²SCAN-D4": 5.9, "LC-ωPBE-D3(BJ)": 6.0, "ωB97M-V in C-PCM": 5.9}, "log10_of_the_dilute_rate_constant_from_the_separate_reactants_by_ωB97M-V_L_per_mol_s": 6.1}, {"celsius": 80, "barrier_by_ωB97M-V_kJ_per_mol": 48.2, "log10_of_the_rate_per_second_with_1_mol_per_L_of_etchant": {"ωB97M-V": 5.7, "PBE0-D3(BJ)": 5.4, "r²SCAN-D4": 5.6, "LC-ωPBE-D3(BJ)": 5.6, "ωB97M-V in C-PCM": 5.6}}], "another_path": {"mechanism": "associative: the centre takes a new group, and the bond breaks afterwards", "points": ["the reactants' complex", "held point 1", "intermediate 1", {"point": "saddle 4", "what": "Between the two ends of its descents, Si2–O11 forms.", "unstable_mode_per_cm": "66i", "that_mode_mostly_changes": ["Si2–O11"], "free_energy_at_25_C_kJ_per_mol": {"ωB97M-V": 10.3, "PBE0-D3(BJ)": 17.8, "r²SCAN-D4": 9.5, "LC-ωPBE-D3(BJ)": 12.9, "ωB97M-V in C-PCM": 17.2}, "energy_without_thermal_terms_by_ωB97M-V_kJ_per_mol": -52.8, "centre": "Si2", "centre's_charge": 1.97, "centre's_neighbours": [{"atoms": "Si2–N5", "group": "N(Si)(Si), which leaves", "length_ang": 1.765, "bond_order": 0.69, "charge": -1.33, "hydrogen_bonds_accepted": 0}, {"atoms": "Si2–F1", "group": "F", "length_ang": 1.684, "bond_order": 0.54, "charge": -0.58, "hydrogen_bonds_accepted": 1, "angle_from_the_leaving_atom": 154}, {"atoms": "Si2–F3", "group": "F", "length_ang": 1.64, "bond_order": 0.58, "charge": -0.61, "hydrogen_bonds_accepted": 0, "angle_from_the_leaving_atom": 107}, {"atoms": "Si2–F4", "group": "F", "length_ang": 1.683, "bond_order": 0.52, "charge": -0.61, "hydrogen_bonds_accepted": 0, "angle_from_the_leaving_atom": 91}, {"atoms": "Si2–F8", "group": "F", "length_ang": 1.704, "bond_order": 0.49, "charge": -0.59, "hydrogen_bonds_accepted": 1, "angle_from_the_leaving_atom": 90}, {"atoms": "Si2–O11", "group": "OH₂", "length_ang": 2.696, "bond_order": 0.1, "charge": -0.73, "hydrogen_bonds_accepted": 1, "angle_from_the_leaving_atom": 80}]}, {"point": "intermediate 4", "what": "an adduct", "molecules": "Si₃H₈NOF₄⁻ + HF + 5 H₂O", "free_energy_at_25_C_kJ_per_mol": {"ωB97M-V": -11.1, "PBE0-D3(BJ)": 1.3, "r²SCAN-D4": -9.4, "LC-ωPBE-D3(BJ)": -8.6, "ωB97M-V in C-PCM": -6.8}, "energy_without_thermal_terms_by_ωB97M-V_kJ_per_mol": -77.4, "centre": "Si2", "centre's_charge": 1.92, "centre's_neighbours": [{"atoms": "Si2–N5", "group": "N(Si)(Si), which leaves", "length_ang": 1.813, "bond_order": 0.6, "charge": -1.33, "hydrogen_bonds_accepted": 0}, {"atoms": "Si2–F1", "group": "F", "length_ang": 1.721, "bond_order": 0.47, "charge": -0.6, "hydrogen_bonds_accepted": 1, "angle_from_the_leaving_atom": 92}, {"atoms": "Si2–F3", "group": "F", "length_ang": 1.69, "bond_order": 0.52, "charge": -0.64, "hydrogen_bonds_accepted": 0, "angle_from_the_leaving_atom": 96}, {"atoms": "Si2–F4", "group": "F", "length_ang": 1.73, "bond_order": 0.46, "charge": -0.59, "hydrogen_bonds_accepted": 1, "angle_from_the_leaving_atom": 91}, {"atoms": "Si2–F8", "group": "F", "length_ang": 1.727, "bond_order": 0.49, "charge": -0.61, "hydrogen_bonds_accepted": 1, "angle_from_the_leaving_atom": 175}, {"atoms": "Si2–O11", "group": "OH₂", "length_ang": 1.866, "bond_order": 0.42, "charge": -0.71, "hydrogen_bonds_accepted": 0, "angle_from_the_leaving_atom": 90}]}, {"point": "saddle 5", "what": "Between the two ends of its descents, H22 moves from O13 to N5.", "unstable_mode_per_cm": "591i", "that_mode_mostly_changes": ["N5–H22", "O13–H22"], "free_energy_at_25_C_kJ_per_mol": {"ωB97M-V": 7.8, "PBE0-D3(BJ)": 11.9, "r²SCAN-D4": -2.0, "LC-ωPBE-D3(BJ)": 2.7, "ωB97M-V in C-PCM": 15.1}, "energy_without_thermal_terms_by_ωB97M-V_kJ_per_mol": -59.4, "centre": "Si2", "centre's_charge": 1.94, "centre's_neighbours": [{"atoms": "Si2–N5", "group": "N(Si)(Si), which leaves", "length_ang": 1.911, "bond_order": 0.51, "charge": -1.25, "hydrogen_bonds_accepted": 1}, {"atoms": "Si2–F1", "group": "F", "length_ang": 1.708, "bond_order": 0.48, "charge": -0.61, "hydrogen_bonds_accepted": 1, "angle_from_the_leaving_atom": 90}, {"atoms": "Si2–F3", "group": "F", "length_ang": 1.698, "bond_order": 0.53, "charge": -0.65, "hydrogen_bonds_accepted": 0, "angle_from_the_leaving_atom": 179}, {"atoms": "Si2–F4", "group": "F", "length_ang": 1.698, "bond_order": 0.49, "charge": -0.63, "hydrogen_bonds_accepted": 0, "angle_from_the_leaving_atom": 90}, {"atoms": "Si2–F8", "group": "F", "length_ang": 1.696, "bond_order": 0.51, "charge": -0.62, "hydrogen_bonds_accepted": 0, "angle_from_the_leaving_atom": 90}, {"atoms": "Si2–O11", "group": "OH₂", "length_ang": 1.831, "bond_order": 0.44, "charge": -0.71, "hydrogen_bonds_accepted": 0, "angle_from_the_leaving_atom": 90}], "other_changing_bonds": [{"atoms": "N5–H22", "length_ang": 1.43, "bond_order": 0.32}, {"atoms": "O13–H22", "length_ang": 1.134, "bond_order": 0.51}]}, {"point": "intermediate 5", "what": "an adduct", "molecules": "Si₃H₉NOF₄ + F⁻ + 5 H₂O", "free_energy_at_25_C_kJ_per_mol": {"ωB97M-V": -36.1, "PBE0-D3(BJ)": -25.5, "r²SCAN-D4": -35.4, "LC-ωPBE-D3(BJ)": -39.3, "ωB97M-V in C-PCM": -33.9}, "energy_without_thermal_terms_by_ωB97M-V_kJ_per_mol": -102.9, "centre": "Si2", "centre's_charge": 1.96, "centre's_neighbours": [{"atoms": "Si2–N5", "group": "NH(Si)(Si), which leaves", "length_ang": 1.987, "bond_order": 0.42, "charge": -1.1, "hydrogen_bonds_accepted": 0}, {"atoms": "Si2–F1", "group": "F", "length_ang": 1.689, "bond_order": 0.5, "charge": -0.63, "hydrogen_bonds_accepted": 0, "angle_from_the_leaving_atom": 89}, {"atoms": "Si2–F3", "group": "F", "length_ang": 1.678, "bond_order": 0.52, "charge": -0.64, "hydrogen_bonds_accepted": 0, "angle_from_the_leaving_atom": 88}, {"atoms": "Si2–F4", "group": "F", "length_ang": 1.697, "bond_order": 0.52, "charge": -0.6, "hydrogen_bonds_accepted": 1, "angle_from_the_leaving_atom": 179}, {"atoms": "Si2–F8", "group": "F", "length_ang": 1.688, "bond_order": 0.52, "charge": -0.62, "hydrogen_bonds_accepted": 0, "angle_from_the_leaving_atom": 89}, {"atoms": "Si2–O11", "group": "OH₂", "length_ang": 1.802, "bond_order": 0.47, "charge": -0.74, "hydrogen_bonds_accepted": 0, "angle_from_the_leaving_atom": 88}]}, {"point": "saddle 6", "what": "Between the two ends of its descents, Si2–N5 breaks and H25 moves from O11 to O10.", "unstable_mode_per_cm": "57i", "that_mode_mostly_changes": ["Si2–N5"], "free_energy_at_25_C_kJ_per_mol": {"ωB97M-V": -17.1, "PBE0-D3(BJ)": -7.4, "r²SCAN-D4": -19.8, "LC-ωPBE-D3(BJ)": -17.1, "ωB97M-V in C-PCM": -7.4}, "energy_without_thermal_terms_by_ωB97M-V_kJ_per_mol": -80.1, "centre": "Si2", "centre's_charge": 2.01, "centre's_neighbours": [{"atoms": "Si2–N5", "group": "NH(Si)(Si), which leaves", "length_ang": 2.669, "bond_order": 0.12, "charge": -1.14, "hydrogen_bonds_accepted": 0}, {"atoms": "Si2–F1", "group": "F", "length_ang": 1.68, "bond_order": 0.53, "charge": -0.62, "hydrogen_bonds_accepted": 0, "angle_from_the_leaving_atom": 84}, {"atoms": "Si2–F3", "group": "F", "length_ang": 1.673, "bond_order": 0.55, "charge": -0.61, "hydrogen_bonds_accepted": 0, "angle_from_the_leaving_atom": 79}, {"atoms": "Si2–F4", "group": "F", "length_ang": 1.647, "bond_order": 0.57, "charge": -0.62, "hydrogen_bonds_accepted": 0, "angle_from_the_leaving_atom": 177}, {"atoms": "Si2–F8", "group": "F", "length_ang": 1.672, "bond_order": 0.54, "charge": -0.63, "hydrogen_bonds_accepted": 0, "angle_from_the_leaving_atom": 82}, {"atoms": "Si2–O11", "group": "OH", "length_ang": 1.703, "bond_order": 0.63, "charge": -0.87, "hydrogen_bonds_accepted": 1, "angle_from_the_leaving_atom": 82}], "other_changing_bonds": [{"atoms": "O10–H25", "length_ang": 1.046, "bond_order": 0.62}, {"atoms": "O11–H25", "length_ang": 1.465, "bond_order": 0.22}]}, "the products' complex"], "barrier_at_25_C_kJ_per_mol": {"ωB97M-V": 38.2, "PBE0-D3(BJ)": 40.5, "r²SCAN-D4": 39.2, "LC-ωPBE-D3(BJ)": 39.0, "ωB97M-V in C-PCM": 39.1}}, "net_reaction": {"about": "That bond's reaction with the neutral reagent, between separate molecules in the continuum with no explicit water, each at 1 mol/L but for water, which is pure. Against eight measured equilibria, ωB97M-V's net reactions are 28 kJ/mol (109%) too favourable for the four in which HF replaces a borate's OH, and 6 (47%) off on average for the rest. Against the NBS tables (Wagman et al., J. Phys. Chem. Ref. Data 11, Suppl. 2, 1982), ωB97M-V in SMD hydrates a lone HF 14 kJ/mol (43%) too weakly, and a water 4 kJ/mol (16%) too strongly, which by itself makes the side with HF too high.", "smiles": "F + F[Si](F)(F)N([SiH3])[SiH3] >> F[Si](F)(F)F + [SiH3]N[SiH3]", "free_energy_at_25_C_kJ_per_mol": {"ωB97M-V": -50.0, "PBE0-D3(BJ)": -47.3, "r²SCAN-D4": -57.0, "LC-ωPBE-D3(BJ)": -43.2, "CCSD(T)": -53.4, "ωB97M-V in C-PCM": -51.4}, "energy_without_thermal_terms_by_ωB97M-V_kJ_per_mol": -40.1}, "other_saddles_or_held_points": {"about": "These are the structures' own B3LYP-D4 energies, with no thermal terms, above the reactants' complex. None is on the paths above.", "list": [{"between": ["intermediate 5", "an adduct"], "is_a_saddle": true, "energy_kJ_per_mol": -66.6, "changing_bonds_ang": ["O–H 1.14", "O–H 1.28"]}, {"between": ["the products' complex", "an adduct"], "is_a_saddle": true, "energy_kJ_per_mol": -53.2, "changing_bonds_ang": ["Si–N 3.04"]}, {"between": ["an adduct", "an adduct"], "is_a_saddle": true, "energy_kJ_per_mol": -31.7, "changing_bonds_ang": ["O–H 1.19", "O–H 1.22"]}, {"between": ["intermediate 4", "an adduct"], "is_a_saddle": true, "energy_kJ_per_mol": -18.8, "changing_bonds_ang": ["Si–F 2.47", "F–H 1.13", "F–H 1.16", "O–H 1.54", "O–H 1.03"]}, {"between": ["intermediate 4", "an adduct"], "is_a_saddle": true, "energy_kJ_per_mol": -0.3, "changing_bonds_ang": ["N–H 1.55", "F–H 1.26", "O–H 1.34", "O–H 1.11", "O–H 1.07", "O–H 1.11"]}, {"between": ["the reactants' complex", "an adduct"], "is_a_saddle": false, "energy_kJ_per_mol": 4.4, "changing_bonds_ang": ["Si–O 3.37"]}]}, "starts_in_the_search": 8315, "doubts": ["Some of these results are doubtful; see the notes after them."], "series": ["Si–N(SiH₃)₂, with NH₂ or F on the centre, in which what changes is the number of F groups on the centre", "SiF₃ bound to N, in which what changes is the group that leaves", "SiF₃ bound to SiH₃ through a bridge, in which what changes is the bridge", "SiF₃–N(SiH₃)₂ with each etchant"], "structures_ang": {"the separate cluster": ["F -1.927 -1.935 0.408", "Si -1.650 -0.385 0.175", "F -2.467 0.034 -1.125", "F -2.358 0.335 1.406", "N -0.030 0.000 -0.006", "Si 1.137 -0.373 1.275", "Si 0.601 0.782 -1.466", "H 1.771 0.876 1.752", "H 2.174 -1.291 0.753", "H 0.373 -1.018 2.368", "H 2.046 0.982 -1.212", "H 0.401 -0.089 -2.646", "H -0.073 2.082 -1.682"], "the reactants' complex": ["F 1.799 -2.648 0.193", "Si 1.547 -1.073 0.358", "F 0.130 -0.831 -0.313", "F 1.397 -0.918 1.936", "N 2.826 -0.243 -0.347", "Si 4.474 -0.882 -0.217", "Si 2.699 1.259 -1.273", "F 0.713 1.566 0.890", "F -1.034 2.381 -0.352", "O -2.496 -1.386 -2.089", "O -1.081 0.688 2.883", "O -1.478 1.094 -2.644", "O -3.556 -1.110 0.458", "O -1.822 -1.932 2.485", "O -3.120 1.527 1.176", "H 4.541 -1.755 0.977", "H 5.392 0.270 -0.069", "H 4.839 -1.652 -1.428", "H 3.734 1.144 -2.332", "H 3.018 2.447 -0.455", "H 1.369 1.368 -1.901", "H -0.111 1.956 0.287", "H -2.131 -0.493 -2.319", "H -3.204 -1.540 -2.732", "H -0.327 0.927 2.309", "H -1.859 1.039 2.386", "H -0.613 1.015 -3.073", "H -1.294 1.577 -1.801", "H -2.921 -1.505 1.097", "H -3.161 -1.243 -0.436", "H -1.445 -1.033 2.659", "H -1.062 -2.494 2.274", "H -2.443 1.869 0.552", "H -3.320 0.612 0.859"], "held point 1": ["F 0.055 0.760 -3.292", "Si -0.610 1.318 -1.961", "F -2.006 1.955 -2.403", "F -1.034 0.037 -1.114", "N 0.336 2.447 -1.162", "Si -0.406 3.688 -0.131", "Si 2.099 2.588 -1.289", "F 1.196 -2.340 -2.219", "F 2.047 -0.459 -1.243", "O -2.732 -2.241 -0.144", "O -1.943 -1.527 2.392", "O 0.457 -2.897 1.938", "O -0.372 -3.699 -0.503", "O 1.509 -0.370 1.373", "O -0.786 0.954 1.957", "H -0.414 4.985 -0.848", "H 0.411 3.821 1.095", "H -1.790 3.282 0.183", "H 2.569 2.036 -2.573", "H 2.364 4.049 -1.247", "H 2.780 1.972 -0.134", "H 1.611 -1.412 -1.746", "H -2.511 -1.948 0.777", "H -2.576 -1.454 -0.688", "H -1.616 -0.600 2.309", "H -1.121 -2.064 2.383", "H 0.219 -3.281 1.050", "H 0.902 -3.603 2.430", "H 0.177 -3.205 -1.155", "H -1.231 -3.215 -0.465", "H 1.713 -0.392 0.408", "H 1.223 -1.285 1.592", "H -0.610 1.543 2.705", "H 0.093 0.555 1.726"], "intermediate 1": ["F 2.765 3.092 0.724", "Si 1.581 1.968 0.818", "F 0.728 2.966 1.892", "F 2.410 1.055 -0.378", "N 1.625 0.653 1.943", "Si 0.694 0.765 3.422", "Si 2.622 -0.748 1.612", "F 0.337 2.147 -0.262", "F -2.259 -2.516 -2.532", "O -2.898 0.042 -2.277", "O -2.126 0.729 0.292", "O 1.225 -0.603 -2.297", "O -0.575 1.373 -2.973", "O -1.105 -1.642 1.150", "O -0.297 -2.491 -1.237", "H 1.239 1.767 4.371", "H -0.735 1.065 3.172", "H 0.759 -0.557 4.093", "H 2.127 -1.574 0.487", "H 2.615 -1.599 2.828", "H 4.032 -0.371 1.346", "H -1.355 1.297 0.126", "H -2.752 -0.926 -2.422", "H -1.308 -2.515 -1.913", "H -0.567 -2.196 -0.317", "H -2.464 0.507 -0.607", "H 0.582 0.067 -2.637", "H 1.715 -0.117 -1.605", "H -0.357 1.875 -2.170", "H -1.444 0.952 -2.773", "H -3.770 0.246 -2.646", "H -1.848 -2.174 1.473", "H 0.306 -1.773 -1.606", "H -1.502 -0.765 0.904"], "saddle 1": ["F -0.304 0.354 -1.194", "Si 0.929 0.666 -0.097", "F 1.492 0.992 1.454", "F 0.623 2.296 -0.287", "N 2.387 0.542 -1.057", "Si 3.349 -0.900 -0.954", "Si 2.827 1.868 -2.089", "F -1.206 0.913 1.320", "F 0.806 -0.950 0.376", "O -3.470 -1.784 -0.651", "O -3.438 0.896 -0.163", "O -1.356 -2.664 0.850", "O -1.332 -0.906 2.803", "O 1.219 -0.800 3.540", "O -2.135 2.001 -2.416", "H 4.629 -0.667 -1.669", "H 2.694 -2.080 -1.577", "H 3.671 -1.251 0.453", "H 1.704 2.280 -2.968", "H 3.951 1.439 -2.958", "H 3.276 3.066 -1.332", "H -1.286 0.016 2.089", "H -3.517 -0.805 -0.484", "H 1.400 -0.343 4.376", "H -2.630 0.937 0.402", "H -3.151 1.318 -1.002", "H -2.127 -2.380 0.294", "H -0.585 -2.216 0.454", "H -4.320 -2.135 -0.343", "H -0.410 -0.950 3.195", "H -1.378 1.474 -2.091", "H 1.441 -0.153 2.839", "H -1.396 -1.680 2.158", "H -2.360 1.608 -3.273"], "intermediate 2": ["F 2.038 -1.761 -1.067", "Si 1.395 -0.193 -1.248", "F 2.442 0.146 -2.540", "F 0.769 1.425 -1.317", "N 0.036 -0.802 -2.310", "Si -0.269 -2.494 -2.363", "Si -0.870 0.311 -3.255", "F 2.625 0.403 -0.165", "F 0.433 -0.457 0.203", "O 2.235 1.415 2.254", "O -0.238 2.008 2.606", "O 0.831 -1.735 2.536", "O -1.210 2.370 0.269", "O -2.220 -0.236 0.480", "O -1.390 -0.211 3.151", "H 0.764 -3.291 -3.083", "H -0.434 -3.108 -1.018", "H -1.548 -2.737 -3.088", "H -0.022 1.248 -4.040", "H -1.831 1.146 -2.481", "H -1.691 -0.440 -4.247", "H -0.617 2.219 1.666", "H 2.817 2.188 2.308", "H -1.809 1.591 0.252", "H 0.758 1.789 2.475", "H -0.704 1.129 2.890", "H 0.827 -1.310 1.649", "H 1.615 -1.374 2.978", "H -1.306 -0.459 0.196", "H -0.478 2.100 -0.332", "H -1.878 -0.323 2.303", "H -2.811 -0.770 -0.073", "H 2.369 1.044 1.346", "H -0.627 -0.835 3.064"], "saddle 2": ["F 2.678 1.942 0.077", "Si 2.386 0.267 0.297", "F 3.811 -0.076 -0.582", "F 3.293 0.253 1.748", "N 0.809 0.658 1.258", "Si 0.248 2.304 1.137", "Si 0.667 -0.032 2.853", "F 2.113 -1.429 0.452", "F 1.500 0.239 -1.187", "O -3.388 0.359 1.425", "O -1.613 -0.287 -2.320", "O 0.141 -3.018 -0.446", "O -1.317 -0.587 0.061", "O -0.279 -2.464 -3.091", "O 0.110 1.671 -2.937", "H 1.090 3.309 1.837", "H -1.085 2.368 1.809", "H 0.036 2.733 -0.263", "H -0.771 -0.044 3.243", "H 1.152 -1.426 2.920", "H 1.367 0.760 3.903", "H -1.166 -1.096 -2.708", "H -3.065 1.178 1.837", "H -0.485 -0.129 0.443", "H -1.459 -0.401 -1.092", "H -1.061 0.492 -2.614", "H -0.597 -2.457 -0.146", "H 0.925 -2.494 -0.167", "H -0.076 -2.767 -2.168", "H -2.111 -0.255 0.575", "H 0.726 1.291 -2.269", "H -0.802 -3.178 -3.488", "H -3.625 -0.212 2.174", "H -0.153 2.530 -2.572"], "intermediate 3": ["F -0.934 2.403 2.273", "Si 0.085 1.362 1.417", "F 1.120 2.653 1.065", "F -0.994 0.076 1.701", "N -0.948 1.782 -0.228", "Si -0.091 2.911 -1.351", "Si -2.668 2.245 0.073", "F 1.054 0.332 0.472", "F 0.965 0.957 2.809", "O 0.746 -3.310 0.885", "O -1.607 -2.048 0.103", "O 2.254 -3.285 -1.366", "O 1.715 -0.668 -2.018", "O 1.888 -1.660 2.837", "O -0.984 -0.491 -2.097", "H -0.068 4.262 -0.763", "H 1.246 2.387 -1.670", "H -0.913 2.943 -2.586", "H -2.703 3.675 0.436", "H -3.370 2.052 -1.219", "H -3.279 1.386 1.097", "H 1.639 -0.250 -1.139", "H -0.097 -2.887 0.594", "H 1.713 -1.991 3.731", "H -1.458 -1.615 -0.768", "H -1.490 -1.309 0.733", "H 3.178 -3.440 -1.118", "H 1.746 -3.324 -0.511", "H -0.993 0.893 -0.770", "H 1.957 -1.607 -1.824", "H -1.379 -0.390 -2.976", "H 1.559 -0.738 2.842", "H 1.117 -2.706 1.569", "H -0.007 -0.600 -2.235"], "saddle 3": ["F 0.106 3.345 1.085", "Si 1.346 2.767 0.185", "F 0.987 3.886 -0.992", "F 1.482 1.495 1.287", "N -1.490 1.411 -0.845", "Si -1.736 2.369 -2.264", "Si -2.422 1.462 0.612", "F 1.684 1.677 -1.004", "F 2.729 3.473 0.654", "O 0.383 -4.407 0.750", "O -1.227 -2.173 0.833", "O 2.413 -2.517 1.167", "O 2.244 -1.096 -1.188", "O 0.622 -0.808 2.455", "O -0.419 -1.282 -1.654", "H -0.546 2.281 -3.143", "H -2.910 1.928 -3.073", "H -1.985 3.775 -1.864", "H -2.922 2.847 0.788", "H -3.607 0.560 0.565", "H -1.617 1.058 1.787", "H 2.221 -0.150 -0.960", "H 0.344 -4.759 -0.152", "H 0.844 0.077 2.100", "H -1.000 -1.842 -0.067", "H -0.654 -1.651 1.437", "H 1.873 -1.925 1.736", "H 1.803 -3.268 0.983", "H -1.074 0.493 -1.057", "H 2.356 -1.577 -0.329", "H -0.620 -1.819 -2.435", "H 0.493 -0.685 3.407", "H -0.274 -3.665 0.763", "H 0.570 -1.279 -1.568"], "the products' complex": ["F 0.756 0.722 -2.644", "Si -0.037 -0.740 -2.331", "F -0.933 -2.104 -1.875", "F 0.784 -1.562 -3.548", "N 3.687 -1.802 0.679", "Si 4.231 -1.301 -0.885", "Si 2.404 -1.208 1.671", "F 1.147 -1.138 -1.182", "F -1.280 -0.285 -3.390", "O -1.655 1.444 2.327", "O -3.931 2.254 1.118", "O -1.684 -1.069 1.233", "O -3.342 1.583 -1.470", "O 0.108 2.181 0.359", "O -0.964 0.182 -0.960", "H 5.718 -1.371 -0.904", "H 3.813 0.099 -1.122", "H 3.755 -2.153 -2.005", "H 1.148 -2.002 1.601", "H 2.109 0.193 1.298", "H 2.847 -1.251 3.090", "H -2.531 1.031 -1.410", "H -1.633 1.700 3.261", "H 1.020 1.970 0.612", "H -0.473 0.960 -0.547", "H -4.695 1.730 1.404", "H -3.778 1.992 0.175", "H -1.651 -0.254 1.790", "H -0.950 -1.623 1.543", "H -3.993 1.025 -1.921", "H -1.242 -0.390 -0.177", "H -0.431 2.007 1.169", "H -2.522 1.776 1.966", "H 4.199 -2.594 1.074"], "saddle 4": ["F -2.176 -0.067 -0.614", "Si -1.152 -0.064 -1.951", "F -2.178 -0.711 -3.055", "F -1.615 1.537 -2.188", "N 0.382 0.219 -2.779", "Si 0.585 1.689 -3.688", "Si 1.649 -0.969 -2.682", "F -0.576 -1.563 -1.382", "F -1.822 0.250 3.491", "O -2.096 -1.316 1.752", "O 0.254 1.063 0.054", "O 0.110 -2.529 1.121", "O 0.730 0.324 4.223", "O -1.441 2.414 1.817", "O 1.713 -0.456 1.835", "H -0.513 1.924 -4.660", "H 0.721 2.897 -2.832", "H 1.842 1.577 -4.473", "H 1.277 -2.278 -3.278", "H 2.812 -0.459 -3.453", "H 2.127 -1.206 -1.297", "H 0.820 0.507 0.641", "H -2.210 -0.818 0.908", "H 2.682 -0.448 1.817", "H 1.443 -0.171 2.750", "H 0.879 1.620 -0.432", "H -1.233 -1.839 1.609", "H -0.019 -2.344 0.170", "H -0.237 0.281 4.018", "H 0.869 -0.326 4.929", "H -1.957 -0.561 2.600", "H -1.621 1.702 2.465", "H 0.789 -1.866 1.399", "H -0.839 1.987 1.166"], "intermediate 4": ["F 2.159 -0.858 -0.755", "Si 0.485 -0.673 -1.109", "F 0.622 -1.649 -2.482", "F -1.225 -0.536 -1.338", "N 0.761 0.895 -1.978", "Si -0.491 1.529 -2.979", "Si 2.293 1.673 -1.846", "F 0.197 -2.087 -0.162", "F -3.277 1.376 1.693", "O -3.066 -0.726 0.593", "O 0.321 0.258 0.500", "O -1.495 -2.538 1.868", "O 0.585 -0.909 2.850", "O 2.855 -1.961 1.670", "O -0.982 2.520 0.813", "H -1.034 0.535 -3.943", "H -1.650 2.092 -2.234", "H 0.061 2.647 -3.793", "H 2.727 1.881 -0.440", "H 3.401 0.967 -2.548", "H 2.205 3.024 -2.465", "H -0.163 1.134 0.567", "H -2.439 -0.612 -0.160", "H -0.568 3.042 1.517", "H -1.840 2.216 1.186", "H 0.362 -0.186 1.400", "H -2.623 -1.404 1.165", "H -0.895 -2.542 1.088", "H -0.113 -1.592 2.789", "H 1.418 -1.363 2.576", "H -3.182 0.438 1.223", "H 3.692 -1.560 1.950", "H -1.772 -3.457 1.999", "H 2.671 -1.573 0.788"], "saddle 5": ["F -1.480 1.369 1.319", "Si -1.171 1.591 -0.347", "F -0.921 3.247 -0.064", "F -0.720 1.802 -1.970", "N -1.434 -0.276 -0.655", "Si -0.763 -0.879 -2.172", "Si -3.071 -0.854 -0.345", "F -2.810 1.885 -0.668", "F 2.297 -1.510 0.953", "O 1.810 0.723 2.258", "O 0.597 1.277 0.009", "O -0.685 -0.270 3.271", "O -0.148 -1.673 1.063", "O 2.621 1.734 -1.552", "O 3.561 -0.776 -1.197", "H -1.500 -0.415 -3.371", "H -0.898 -2.362 -2.138", "H 0.675 -0.567 -2.293", "H -3.010 -2.336 -0.238", "H -3.602 -0.333 0.931", "H -4.010 -0.543 -1.451", "H -0.675 -1.014 0.307", "H 2.123 -0.130 1.858", "H 3.063 -1.087 -0.390", "H 0.986 1.144 0.929", "H 1.330 1.518 -0.642", "H -1.298 -0.523 3.977", "H -1.150 0.393 2.718", "H -0.360 -1.290 1.959", "H 0.889 -1.618 0.967", "H 1.107 0.449 2.876", "H 3.009 0.817 -1.507", "H 3.266 -1.357 -1.914", "H 2.374 1.863 -2.480"], "intermediate 5": ["F -0.163 -2.259 0.994", "Si -0.840 -0.720 0.832", "F -1.391 0.857 0.674", "F -1.931 -1.286 -0.337", "N 0.453 -0.058 2.189", "Si 1.897 -1.116 2.415", "Si -0.320 0.450 3.739", "F -1.932 -1.033 2.081", "F 0.930 1.837 -1.296", "O 1.462 2.446 1.199", "O 0.404 -0.376 -0.425", "O 1.078 -2.128 -2.221", "O -1.264 2.540 -2.501", "O -0.638 -1.421 -4.190", "O -2.391 0.038 -2.717", "H 2.870 -0.310 3.193", "H 2.492 -1.475 1.118", "H 1.507 -2.293 3.214", "H 0.716 1.215 4.475", "H -0.671 -0.749 4.521", "H -1.473 1.326 3.476", "H -0.212 -0.832 -4.831", "H 1.321 2.301 0.226", "H 0.831 0.836 1.789", "H -2.267 -0.382 -1.842", "H 0.665 -1.094 -1.087", "H 0.872 -3.039 -1.963", "H 0.591 0.573 -0.813", "H -0.417 2.330 -2.020", "H -1.757 3.125 -1.906", "H 2.422 2.515 1.310", "H -1.287 -0.848 -3.700", "H -2.025 0.952 -2.617", "H 0.466 -1.922 -2.978"], "saddle 6": ["F 2.462 1.386 -1.348", "Si 2.303 -0.285 -1.407", "F 2.071 -0.150 -3.058", "F 3.912 -0.635 -1.437", "N -0.306 0.265 -1.518", "Si -0.524 1.937 -1.048", "Si -0.945 -0.346 -3.029", "F 1.736 -1.856 -1.500", "F -1.282 -0.115 2.437", "O 0.246 -1.710 1.448", "O 1.973 -0.327 0.263", "O -1.480 -2.682 -0.270", "O 2.436 1.778 1.938", "O -3.062 -0.629 0.557", "O 0.015 2.026 3.178", "H 0.015 2.800 -2.123", "H 0.147 2.196 0.239", "H -1.966 2.274 -0.886", "H -2.429 -0.457 -2.977", "H -0.405 -1.682 -3.348", "H -0.606 0.630 -4.090", "H -0.526 -0.366 -0.743", "H -0.398 -1.009 1.914", "H -0.504 1.215 2.925", "H 0.973 -1.163 0.933", "H 2.155 0.490 0.790", "H -1.844 -3.551 -0.043", "H -2.183 -2.025 -0.025", "H 3.084 1.495 2.601", "H 1.584 1.878 2.437", "H -0.336 -2.178 0.766", "H -3.914 -0.838 0.968", "H 0.061 2.009 4.145", "H -2.465 -0.372 1.307"]}, "notes_on_the_results": {"doubts": ["The highest point of the climb is held point 1, and no saddle, so the barrier is only a rough one."]}, "run_times": ["search by a learned potential (OrbMol-v2) plus a model of solvation (34 atoms): 793 s on 32 vCPUs (Intel Xeon).", "convergence of saddles, with the descents to their ends, by B3LYP-D4 in C-PCM water, in PySCF, 13 runs (34 atoms): 520 to 1,242 s each on 16 vCPUs (AMD EPYC, Intel Xeon).", "relaxation of the lowest candidates by B3LYP-D4 in C-PCM water, in PySCF, 8 runs (34 atoms): 207 to 1,514 s each on 16 vCPUs (AMD EPYC).", "vibrations by B3LYP-D4 in C-PCM water, in PySCF, 14 runs (34 atoms): 1,095 to 2,497 s each on 32 vCPUs (AMD EPYC, Intel Xeon).", "def2-TZVPD single points in PySCF, in four functionals in SMD water, and in ωB97M-V also in C-PCM and a vacuum, 17 runs (34 atoms): 851 to 1,587 s each on 8 vCPUs (AMD EPYC, Intel Xeon).", "search by a learned potential (OrbMol-v2) plus a model of solvation, 2 runs (13 to 21 atoms): 105 to 1,103 s each on 16 vCPUs (AMD EPYC).", "relaxation of the lowest candidates by B3LYP-D4 in C-PCM water, in PySCF, 5 runs (2 to 21 atoms): 12 to 281 s each on 4 vCPUs (AMD EPYC, Intel Xeon).", "vibrations by B3LYP-D4 in C-PCM water, in PySCF, 2 runs (13 to 21 atoms): 154 to 340 s each on 16 vCPUs (AMD EPYC, Intel Xeon).", "search by a learned potential (OrbMol-v2) plus a model of solvation, 3 runs (2 to 10 atoms): 11 to 133 s each on 4 vCPUs (AMD EPYC, Intel Xeon).", "vibrations by B3LYP-D4 in C-PCM water, in PySCF, 3 runs (2 to 10 atoms): 7 to 86 s each on 4 vCPUs (AMD EPYC).", "def2-TZVPD single points in PySCF, in four functionals in SMD water, and in ωB97M-V also in C-PCM and a vacuum, 5 runs (2 to 21 atoms): 11 to 374 s each on 4 vCPUs (AMD EPYC, Intel Xeon)."]}